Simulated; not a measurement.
{"formula": "NH4LiPO3F", "space_group": "P2_1/c", "property": "Bader charges", "method": {"name": "r²SCAN+rVV10, with Bader's analysis of the density", "program": "our DFT code", "known_error": "In our tests on over 100 crystals, our DFT code's and VASP's mean charges of an element differed by 0.01 e in the median, and by about 0.3 e at most, in perchlorates, where our DFT code's match a calculation with all the electrons."}, "notes": ["A Bader charge is not an oxidation state: in a salt it's usually smaller, and in an alloy it also counts how the atoms share the space.", "Our own script averages the atoms' charges, and gives any maximum of the density on a bond between two like atoms of a non-metal or metalloid to those atoms.", "The remaining notes are on the crystal's structure and ground state.", "The gap in r²SCAN+rVV10 is typically 20 to 30% too narrow, by our tests."], "values": {"mean_charges_e": {"Li": 0.9, "P": 3.88, "O": -1.58, "N": -1.2, "H": 0.51, "F": -0.85}, "mean_basin_volumes_Å3": {"Li": 3.0, "P": 2.9, "O": 16.7, "N": 14.8, "H": 2.3, "F": 15.0}}, "structure": {"cell": {"a": 5.47, "b": 4.935, "c": 14.084, "beta": 91.36}, "sites": [["Li", "4e", 0.1835, 0.0601, 0.2459], ["P", "4e", 0.297, 0.5653, 0.1429], ["O", "4e", 0.1269, 0.0714, 0.7106], ["O", "4e", 0.2409, 0.6365, 0.6257], ["O", "4e", 0.4335, 0.012, 0.3397], ["N", "4e", 0.24, 0.5439, 0.4225], ["H", "4e", 0.0602, -0.0053, 0.9029], ["H", "4e", 0.2548, -0.0601, 0.9955], ["H", "4e", 0.3025, 0.7209, 0.3912], ["H", "4e", 0.3407, 0.1172, 0.8991], ["F", "4e", 0.2396, 0.0733, 0.5424]], "relaxed_in": "r²SCAN+rVV10", "starting_structure": "a measured one from the Crystallography Open Database"}, "ground_state": {"method": "r²SCAN+rVV10", "program": "our DFT code", "energy_above_hull_meV_per_atom": 0, "magnetic_order": "none"}, "run_times": {"this_property": ["Our DFT code, r²SCAN+rVV10 single point with Bader charges (44 atoms, 100 k-points): 29 s on 16 vCPUs (AMD EPYC)."]}}